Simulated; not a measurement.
{"material": "amorphous Si₅₈N₂₆H₁₆ at 2.060 g/cm³", "family": "covalent amorphous films", "design": {"base": "Si", "second": "N", "second_percent": 26, "third": "H", "third_percent": 16, "fourth": null, "fourth_percent": 0, "packing": 82}, "nominal_atomic_percent": {"H": 16.0, "N": 26.0, "Si": 58.0}, "method": "One cell of this glass, which learned potentials quenched from the melt and DFT then relaxed. One cell's values scatter about the glass's. Springs hindered gas molecules from forming while it was hot, and where there is Si they also hinder any O from bonding to C or H. The density is an input. So fast a quench leaves far more dangling bonds than a real film has, and the composition may really crystallise or unmix. VASP then calculated the cells in r²SCAN+rVV10 at one k-point, without spin. A cell counts as relaxed if no force is over 0.15 eV/Å. A learned potential proposes how the ions follow a strain or a field, and directions in which it slides are pinned. That can leave one cell's modulus a fifth too high. The moduli are Voigt's averages, an upper bound. Neighbours are counted within 0.4 Å of the sum of their covalent radii but not across four-membered rings, and their means are over the atoms other than hydrogen. The mean bond length averages each kind of bond's median, and leaves out bonds to hydrogen. The formation energy is from the elements' crystals and molecules, whose runs had their own cutoff and k-meshes, with no correction. The electrons' responses are plain r²SCAN's. The spectrum is of independent electrons on a finer mesh, with the empty bands raised by HSE06's shift. The index is at 633 nm, from ε∞ in a finite field, with that spectrum's dispersion. A defect's absorption can pull a cell's index below √ε∞.", "check_against_measurements": {"summary": "Against measurements on deposited films, at their measured densities, this method's mean error, and its root-mean-square error in a change, were: Young's modulus 15% high and 31% (9 cases, and 4 with no value); index 31% high and 76% (10 cases, and 7 with no value); dielectric constant κ 4% low and 23% (13 cases, and 1 with no value). Over amorphous materials of all sorts, they were 1% high and 2% for 50 bond lengths, and 1% high and 13% for 53 coordination numbers. The index did no better than predicting no change. No formation energy or thermal conductivity was compared.", "properties": {"Young's modulus": {"bar": "missed, with an error in a change of 31%, against a bar of 22% and 143% for predicting no change", "least_change_taken_as_resolved": "37%"}, "dielectric constant κ": {"bar": "missed, with an error in a change of 23%, against a bar of 15% and 40% for predicting no change", "least_change_taken_as_resolved": "27%"}, "mean bond length": {"bar": "missed, with an error in a change of 2.7% among films, against a bar of 2% and 22% for predicting no change", "least_change_taken_as_resolved": "4%"}, "mean coordination number": {"bar": "missed, with an error in a change of 13% (15% among films), against a bar of 10% and 69% for predicting no change", "least_change_taken_as_resolved": "17%"}}, "failed": {"refractive index": "an error in a change of 76%, against a bar of 3.5% and 18% for predicting no change"}}, "atoms_in_the_cell": {"H": 18, "N": 28, "Si": 64}, "density_g_per_cm3": 2.06, "youngs_modulus_gpa": 93.003, "mean_coordination": 3.587, "mean_bond_length_angstrom": 2.079, "formation_energy_ev_per_atom": -0.295, "pressure_gpa": -3.294, "bulk_modulus_gpa": 52.558, "shear_modulus_gpa": 38.588, "failures": [], "structure_from_the_learned_potential": {"cubic_cell_side_angstrom": 12.118, "positions_angstrom": {"H": [[1.84, 7.184, 11.24], [7.954, 5.111, 6.766], [8.823, 7.061, 3.73], [0.517, 6.883, 8.19], [7.635, 4.568, 10.311], [2.755, 7.942, 1.832], [2.494, 11.062, 6.469], [6.892, 5.472, 4.449], [1.027, 0.309, 5.107], [5.286, 4.821, 9.426], [7.251, 7.106, 6.31], [6.203, 4.665, 6.938], [4.108, 7.996, 2.778], [12.1, 8.297, 4.993], [5.673, 1.564, 0.752], [5.794, 1.307, 6.344], [3.734, 7.832, 8.817], [5.159, 6.873, 10.903]], "N": [[0.14, 5.303, 3.811], [0.831, 3.471, 1.764], [3.954, 3.568, 7.551], [2.823, 4.914, 3.065], [5.456, 5.463, 2.298], [11.57, 5.226, 6.458], [3.66, 7.524, 2.002], [0.707, 4.802, 11.032], [10.369, 0.061, 1.338], [10.69, 6.512, 11.789], [1.841, 11.795, 8.936], [12.101, 2.715, 4.959], [3.185, 5.285, 0.408], [2.684, 2.228, 4.365], [3.156, 3.621, 10.31], [6.283, 2.193, 6.451], [4.744, 4.124, 4.87], [10.749, 5.367, 9.192], [8.931, 5.11, 7.047], [9.613, 4.886, 4.444], [0.848, 2.093, 9.897], [1.301, 4.4, 8.388], [9.849, 7.47, 6.044], [8.474, 7.244, 8.64], [8.106, 4.401, 9.426], [2.014, 4.38, 5.724], [0.787, 6.274, 1.363], [1.632, 1.949, 7.101]], "Si": [[3.099, 3.925, 4.446], [3.608, 3.665, 11.996], [5.865, 2.797, 12.046], [5.977, 11.706, 10.057], [7.949, 8.27, 10.003], [6.333, 9.872, 8.555], [3.177, 11.101, 3.131], [11.186, 6.772, 1.353], [10.067, 8.139, 11.32], [11.898, 9.819, 7.816], [8.039, 7.758, 2.693], [1.196, 5.003, 2.503], [4.004, 9.305, 8.79], [1.471, 3.705, 9.94], [4.045, 10.466, 10.859], [5.287, 3.626, 6.434], [7.29, 2.779, 2.946], [4.481, 3.585, 9.206], [8.06, 2.081, 6.482], [10.686, 0.9, 11.944], [9.821, 8.774, 1.441], [6.023, 1.926, 9.852], [8.209, 11.154, 3.409], [2.257, 3.589, 7.223], [12.115, 5.507, 8.07], [9.096, 5.609, 8.67], [1.436, 11.885, 1.866], [0.348, 4.408, 5.253], [5.786, 9.663, 0.219], [3.821, 5.823, 1.958], [10.868, 11.976, 8.081], [11.372, 0.012, 2.824], [10.658, 5.199, 3.072], [10.235, 10.898, 4.588], [9.988, 11.513, 10.26], [2.114, 10.485, 7.789], [9.121, 11.973, 6.443], [1.991, 2.326, 1.128], [5.441, 10.708, 2.445], [9.923, 3.226, 11.989], [0.874, 1.161, 11.445], [1.685, 11.229, 10.616], [10.019, 5.739, 5.905], [1.642, 5.936, 11.996], [7.796, 3.852, 0.884], [8.377, 7.844, 6.953], [7.836, 10.818, 11.319], [8.98, 3.17, 4.523], [11.19, 3.292, 1.826], [6.876, 6.085, 1.399], [1.338, 1.716, 5.382], [5.977, 4.563, 3.709], [6.464, 0.574, 3.353], [11.612, 9.75, 10.254], [7.852, 2.832, 8.77], [6.813, 9.427, 3.994], [10.956, 8.825, 5.787], [3.228, 1.288, 2.977], [11.094, 5.088, 10.888], [9.066, 11.019, 1.266], [10.916, 2.096, 3.832], [7.57, 10.022, 6.513], [6.326, 7.449, 11.63], [0.91, 1.087, 8.453]]}}, "structure_relaxed_by_dft": {"cubic_cell_side_angstrom": 12.118, "positions_angstrom": {"H": [[1.881, 7.213, 11.249], [8.004, 5.069, 6.722], [8.855, 7.058, 3.672], [0.536, 6.93, 8.171], [7.66, 4.563, 10.298], [2.674, 7.881, 1.916], [2.515, 11.08, 6.489], [6.926, 5.518, 4.463], [1.039, 0.269, 5.136], [5.254, 4.864, 9.437], [7.248, 7.055, 6.233], [6.287, 4.547, 6.963], [4.094, 7.961, 2.762], [12.094, 8.293, 4.985], [5.683, 1.542, 0.737], [5.796, 1.232, 6.175], [3.713, 7.876, 8.907], [5.063, 6.89, 10.93]], "N": [[0.181, 5.295, 3.786], [0.797, 3.439, 1.736], [3.975, 3.54, 7.546], [2.848, 4.797, 3.031], [5.461, 5.48, 2.301], [11.614, 5.22, 6.438], [3.588, 7.463, 2.038], [0.71, 4.833, 11.013], [10.412, 0.104, 1.358], [10.68, 6.567, 11.797], [1.818, 11.852, 8.94], [0.089, 2.711, 4.898], [3.176, 5.241, 0.404], [2.88, 2.108, 4.504], [3.138, 3.571, 10.309], [6.273, 2.117, 6.353], [4.795, 4.133, 4.867], [10.773, 5.399, 9.176], [8.977, 5.072, 7.024], [9.659, 4.869, 4.429], [0.735, 2.167, 9.809], [1.346, 4.446, 8.364], [9.852, 7.46, 6.037], [8.43, 7.205, 8.587], [8.13, 4.39, 9.411], [2.066, 4.353, 5.685], [0.784, 6.243, 1.347], [1.611, 1.964, 7.101]], "Si": [[3.161, 3.853, 4.435], [3.555, 3.597, 12.024], [5.844, 2.82, 12.07], [5.938, 11.768, 10.088], [7.91, 8.219, 9.955], [6.343, 9.902, 8.595], [3.103, 10.773, 3.397], [11.208, 6.842, 1.361], [10.019, 8.187, 11.286], [11.882, 9.825, 7.8], [8.029, 7.771, 2.67], [1.217, 4.949, 2.469], [3.991, 9.342, 8.843], [1.458, 3.73, 9.915], [4.006, 10.535, 10.891], [5.307, 3.571, 6.419], [7.335, 2.828, 2.938], [4.474, 3.609, 9.213], [8.051, 2.05, 6.435], [10.598, 0.93, 11.928], [9.72, 8.873, 1.4], [6.03, 1.97, 9.869], [8.07, 11.299, 3.524], [2.278, 3.591, 7.204], [0.034, 5.542, 8.048], [9.12, 5.601, 8.637], [1.718, 12.072, 1.926], [0.402, 4.407, 5.223], [5.765, 9.664, 0.246], [3.814, 5.778, 1.952], [10.831, 11.97, 8.075], [11.478, 0.038, 2.825], [10.692, 5.235, 3.056], [10.231, 10.888, 4.526], [9.912, 11.499, 10.277], [2.106, 10.519, 7.809], [9.142, 11.956, 6.389], [1.86, 2.232, 1.016], [5.298, 10.596, 2.464], [9.914, 3.268, 11.99], [0.728, 1.262, 11.345], [1.608, 11.309, 10.637], [10.057, 5.726, 5.887], [1.658, 5.948, 11.985], [7.79, 3.892, 0.876], [8.351, 7.804, 6.902], [7.735, 11.031, 11.494], [9.044, 3.154, 4.517], [11.151, 3.305, 1.84], [6.851, 6.124, 1.369], [1.397, 1.679, 5.388], [6.022, 4.6, 3.712], [6.15, 0.731, 3.108], [11.568, 9.769, 10.232], [7.838, 2.847, 8.734], [6.795, 9.439, 3.993], [10.948, 8.832, 5.773], [3.787, 0.852, 3.649], [11.094, 5.128, 10.89], [9.005, 11.171, 1.388], [10.974, 2.074, 3.831], [7.557, 10.013, 6.494], [6.26, 7.464, 11.611], [0.855, 1.117, 8.422]]}}, "run_times": ["melt and quenches on learned NEPs in LAMMPS, and an anneal on PET-MAD-S 1.6, 6 runs (110 to 114 atoms): 5,683 to 6,006 s each on 4 vCPUs (AMD EPYC).", "r²SCAN+rVV10 relaxation in VASP, 6 runs (110 to 114 atoms): 829 to 2,116 s each on 16 vCPUs (AMD EPYC, Intel Xeon).", "r²SCAN response to a field in VASP, 4 runs (110 to 114 atoms): 1,543 to 2,885 s each on 16 vCPUs (AMD EPYC, Intel Xeon).", "r²SCAN+rVV10 force constants in VASP, 4 runs (110 to 114 atoms): 817 to 1,521 s each on 16 vCPUs (AMD EPYC, Intel Xeon).", "r²SCAN+rVV10 elastic constants in VASP, 6 runs (110 to 114 atoms): 978 to 2,157 s each on 16 vCPUs (AMD EPYC, Intel Xeon).", "HSE06 levels in VASP, 4 runs (110 to 114 atoms): 136 to 164 s each on 16 vCPUs (AMD EPYC, Intel Xeon).", "r²SCAN optical spectrum in VASP, 4 runs (110 to 114 atoms): 460 to 869 s each on 16 vCPUs (AMD EPYC, Intel Xeon).", "r²SCAN response to a field in VASP (again, by damped steps, as the Born charges had missed their sum rule), 3 runs (110 to 114 atoms): 2,814 to 6,031 s each on 16 vCPUs (AMD EPYC, Intel Xeon)."]}